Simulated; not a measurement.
{"formula": "MnBr2Cl2", "space_group": "C2/c", "property": "magnetocrystalline anisotropy and orbital moments", "method": {"name": "r²SCAN with spin–orbit coupling, in the projected form, by second variation", "program": "dft", "known_error": "Our tests hardly cover such a crystal, and so don't give its error. r²SCAN has no unique form for spins that can tilt. On 60 random magnets with small cells, in the DFT code but with older PAW data and coarser k-meshes, the spin–orbit part in its multicollinear form, which we trust less, differed from the projected form's by a median of 21%, and had the other sign for 6. In the projected form, second variation came within 10% of self-consistent runs for 56 of the 58 of those that had both."}, "notes": ["The anisotropy is for 0 K, and includes the dipolar energy. We haven't tested the orbital moments against measurements.", "The remaining notes are on the crystal's structure and ground state.", "In our tests on five chlorides and bromides, the gap in r²SCAN with a U was up to 1.5 eV too narrow.", "r²SCAN+U+rVV10 can choose the wrong magnetic order, or give one to a crystal that really has none."], "caution": "Some of these results are doubtful; see the notes after them.", "structure": {"cell": {"a": 10.293, "b": 8.936, "c": 6.47, "beta": 102.29}, "sites": [["Mn", "4e", 0, 0.0839, 0.25], ["Br", "8f", 0.1264, 0.3085, 0.3903], ["Cl", "8f", 0.1366, 0.0861, 0.9479]], "relaxed_in": "r²SCAN+U+rVV10 (U = 1.7 eV on Mn)", "starting_structure": "a calculated one, made by putting other elements into a structure from the Materials Project or the Crystallography Open Database and relaxing it with the learned potential PET-OMat"}, "values": {"anisotropy_constant_MJ_per_m3": 0.34, "anisotropy_energy_meV_per_magnetic_atom": 0.31, "easy_axis": "[401]", "hard_axis": "b", "direction_is_clear_of_the_known_error": null, "orbital_moments_μB": {"spins along [401]": {"Mn": 0.015, "Br": -0.007}, "spins along [0.04 0 1]": {"Mn": 0.013, "Br": -0.004}}}, "ground_state": {"method": "r²SCAN+U+rVV10", "program": "dft", "energy_above_hull_meV_per_atom": 152, "magnetic_order": "antiferromagnetic"}, "notes_on_the_results": {"notes": ["In the calculated order, spins are opposed in all of the Mn–Mn pairs at 3.57 Å. The real crystal's pattern can be another.", "These values may be far off, even in sign, since it is an insulator whose Mn has 4 of one spin's d orbitals, and none of the other's, over 80% full.", "Spin–orbit coupling is added to the collinear state by second variation. In r²SCAN the spin moments within atomic spheres are Mn ±3.64, Cl ±0.04 μB. This calculation leaves out the U, so its moments and gap differ from the ground state's. Without spin–orbit coupling, and on a rough k-mesh, the gap is about 0.3 eV.", "The easiest direction comes out as [401]. Spins along [0.04 0 1] cost 0.310 meV per magnetic atom more, and along b, the hardest, 0.499. The barrier between the first two is K = 0.342 MJ/m³, to within about 0.012 from the k-points and their smearing. In our tests on insulators semilocal functionals have missed by as much as this K, so which direction is easiest is in some doubt.", "In meV per magnetic atom, the energy along [0.04 0 1] less that along [401] is made of +0.275 from spin–orbit coupling in second variation and +0.035 from the dipolar fields between the atoms (without a sample's shape). Half the change in each element's spin–orbit energy is Mn −0.103, Br +0.343, Cl +0.020. That splits what two elements cause together equally between them, and would add up to the first part if second order were exact.", "Orbital moments are means over a site's atoms, projected on orthogonalised (Löwdin) atomic orbitals, in second variation, and positive where parallel to the atom's spin.", "The dipolar part is summed over the spin density of the run without spin–orbit coupling. It leaves out each atom's field on itself, taking an atom to be all the points that lie nearest to it. With touching spheres as the atoms, it would be +0.034 meV per magnetic atom, in place of +0.035.", "In its projected form, r²SCAN sees the spin density only along the direction that is being tested, so a tilt of the spins away from that direction has no exchange field.", "The finest k-mesh has 1,620 points, with a smearing of 0.05 eV. The directions are compared by their free energies at that smearing. The PAW data and the cutoff, of 528 eV, are the defaults of the DFT code.", "The remaining notes are on the crystal's structure and ground state.", "The crystal's relaxation moved far from the starting structure.", "The crystal's strongest bonds, judged by their lengths, formed chains before its relaxation, and now form a three-dimensional network."]}, "run_times": {"this_property": ["r²SCAN single point (10 atoms, 60 k-points, spin-polarised): 33 s on 4 vCPUs (Intel Xeon).", "NumPy and SciPy, dipolar sum over the spin density: 10 s on 4 vCPUs (Intel Xeon).", "r²SCAN single point with force-theorem magnetic anisotropy, continued from the converged state, 2 runs (10 atoms, 60 k-points, spin-polarised): 3.9 min (480-point k-mesh for the non-self-consistent bands) and 8.2 min (1,620-point k-mesh for the non-self-consistent bands) on 4 vCPUs (Intel Xeon).", "Together these used 51 vCPU-minutes."]}}